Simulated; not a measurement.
{"formula": "AgGaS2", "space_group": "I-42d", "property": "relaxed structure and ground state", "method": {"name": "r²SCANh", "program": "dft", "in_general": "The crystal is relaxed with density functional theory in a plane-wave PAW code, using r²SCANh, a hybrid of r²SCAN with a tenth of exact exchange, with spin. DFT starts from a learned potential's guess (PET-MAD or PET-OMat) where that lies near the starting structure, and from the starting structure too where the guess goes far. A few collinear magnetic orders are tried wherever a moment survives, and the relaxation keeps the starting symmetry unless such an order lowers it. All this is at 0 K, for perfectly ordered crystals, without zero-point energy, spin–orbit coupling, a Hubbard U or long-range dispersion forces. Here r²SCAN relaxes each crystal first and searches its magnetic orders. r²SCANh then relaxes it again on a coarser k-mesh, and its energy is corrected to the usual mesh by the change that r²SCAN shows between the two. That leaves an error of about 2 meV per atom in an insulator, and up to 20 in a metal. Where both functionals give a crystal no moments and a gap of over 0.15 eV, and r²SCAN shows that the coarser mesh displaces its structure, that is corrected in the same way."}, "values": {"volume_Å3_per_atom": 21.48, "density_g_per_cm3": 4.67, "formation_energy_eV_per_atom": -0.673, "band_gap_eV": 2.26, "least_direct_gap_eV": 2.26, "magnetic_order": "none"}, "structure": {"cell": {"a": 5.758, "c": 10.366}, "sites": [["Ag", "4a", 0, 0, 0], ["Ga", "4b", 0, 0, 0.5], ["S", "8d", 0.2907, 0.25, 0.125]], "relaxed_in": "r²SCANh", "starting_structure": "a measured one from the Crystallography Open Database", "before_relaxation": {"space_group": "I-42d", "cell": {"a": 5.743, "c": 10.26}, "sites": [["Ag", "4a", 0, 0, 0], ["Ga", "4b", 0, 0, 0.5], ["S", "8d", 0.28, 0.25, 0.125]]}}, "measured": ["Measured at an unlisted temperature: a = 5.743 Å and c = 10.260 Å (Hahn et al., Zeitschrift für anorganische und allgemeine Chemie, 1953; COD 1509348). The relaxed volume is 1.6% larger. In the measured cell, the relaxed fractional coordinates put every atom within 0.07 Å of its measured place."], "notes_on_the_results": {"notes": ["Relaxed AgGaS₂: space group I-42d, 8 atoms in the primitive cell, 21.48 Å³ per atom, 4.67 g/cm³", "Neighbours: Ag has 4 S at 2.56 Å [AgS₄ tetrahedron, angles 105 to 119°]. Ga has 4 S at 2.28 Å [GaS₄ tetrahedron]. S has 2 Ga at 2.28 Å (116° apart) and 2 Ag at 2.56 Å. The shortest Ag–Ag distance is 3.87 Å, Ag–Ga 3.87 Å and Ga–Ga 3.87 Å.", "Formation energy: −0.673 eV per atom, from fcc Ag (space group Fm-3m), α-Ga (space group Cmce) and orthorhombic S₈ (space group Fddd).", "Magnetism: no moments.", "r²SCAN had relaxed the crystal to 21.52 Å³ per atom.", "Band gap (r²SCANh): 2.26 eV, direct, at Γ. On this structure r²SCAN's gap is 1.61 eV, and direct."]}, "run_times": {"this_calculation": ["r²SCAN single point, 4 runs (8 atoms): from 9 s (32 k-points) to 24 s (245 k-points) on 4 vCPUs, summing to 65 s.", "r²SCAN relaxation (8 atoms, 75 k-points, 4 steps): 13 s on 4 vCPUs (Intel Xeon 6975P-C).", "r²SCANh relaxation (8 atoms, 32 k-points, 4 steps): 2.9 min on 16 vCPUs (Intel Xeon).", "r²SCAN single point with band energies, 2 runs (8 atoms, 75 k-points): 14 s (bands at 3 k-points) and 23 s (bands at 38 k-points) on 4 vCPUs (Intel Xeon).", "r²SCANh single point with band energies (8 atoms, 75 k-points, bands at 1 k-point): 50 s on 16 vCPUs (Intel Xeon).", "Together these used 68 vCPU-minutes."]}}